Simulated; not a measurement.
{"formula": "Ba3Sr2CaS6", "space_group": "C2/m", "property": "Bader charges", "method": {"name": "r²SCAN+rVV10, with Bader's analysis of the density", "program": "our DFT code", "known_error": "In our tests on over 100 crystals, our DFT code's and VASP's mean charges of an element differed by 0.01 e in the median, and by about 0.3 e at most, in perchlorates, where our DFT code's match a calculation with all the electrons."}, "notes": ["A Bader charge is not an oxidation state: in a salt it's usually smaller, and in an alloy it also counts how the atoms share the space.", "Our own script averages the atoms' charges, and gives any maximum of the density on a bond between two like atoms of a non-metal or metalloid to those atoms.", "The remaining notes are on the crystal's structure and ground state.", "The gap in r²SCAN+rVV10 is typically 20 to 30% too narrow, by our tests."], "structure": {"cell": {"a": 7.521, "b": 13.022, "c": 7.551, "beta": 109.41}, "sites": [["Ba", "2a", 0, 0, 0], ["Ba", "4g", 0, 0.3325, 0], ["Sr", "4h", 0, 0.1666, 0.5], ["Ca", "2d", 0, 0.5, 0.5], ["S", "4i", 0.2517, 0, 0.7317], ["S", "8j", 0.2397, 0.3373, 0.731]], "relaxed_in": "r²SCAN+rVV10", "starting_structure": "a calculated one from the Alexandria database"}, "values": {"mean_charges_e": {"Ba": 1.44, "Sr": 1.53, "Ca": 1.55, "S": -1.49}, "mean_basin_volumes_Å3": {"Ba": 26.8, "Sr": 19.1, "Ca": 14.4, "S": 35.9}}, "ground_state": {"method": "r²SCAN+rVV10", "program": "our DFT code", "energy_above_hull_meV_per_atom": 30, "magnetic_order": "none"}, "run_times": {"this_property": ["Our DFT code, r²SCAN+rVV10 single point with Bader charges (12 atoms, 5×5×5 k-mesh): 10 s on 16 vCPUs (AMD EPYC)."]}}